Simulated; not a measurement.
{"formula": "Sc6Co2Sb", "space_group": "Immm", "property": "a calculation that gave no result", "of": {"calculation": "a calculation of field gradients", "settings": {"element": "Sb", "spin_orbit": false}}, "method": {"name": "a calculation of field gradients, for the crystal as relaxed in r²SCAN", "program": "dft"}, "notes": ["The remaining notes are on the crystal's structure and ground state.", "r²SCAN puts the magnetic metals Cr, Fe and Co too low in energy beside many of their compounds, so one that has been made can seem unstable, most of all where that element is among its competing phases."], "caution": "The crystal's structure or ground state is in some doubt; see the notes after the results.", "structure": {"cell": {"a": 8.881, "b": 8.889, "c": 9.216}, "sites": [["Sc", "8l", 0, 0.2838, 0.2352], ["Sc", "8m", 0.1901, 0, 0.1763], ["Sc", "8n", 0.2834, 0.3143, 0], ["Co", "4g", 0, 0.1551, 0], ["Co", "4i", 0, 0, 0.3816], ["Sb", "2b", 0, 0.5, 0.5], ["Sb", "2d", 0.5, 0, 0.5]], "relaxed_in": "r²SCAN", "starting_structure": "a calculated one from the Alexandria database"}, "ground_state": {"method": "r²SCAN", "program": "dft", "energy_above_hull_meV_per_atom": 46, "magnetic_order": "antiferromagnetic"}, "notes_on_the_results": {"notes": ["The electrons settled in another state when they were calculated again.", "The remaining notes are on the crystal's structure and ground state.", "DFT often gives a metal weak moments that the real one lacks, so this one's may not be real."]}, "run_times": {"this_calculation": ["r²SCAN single point with electric field gradients, 2 runs (36 atoms, 128 k-points, spin-polarised): 6.4 to 6.8 min each on 16 vCPUs (AMD EPYC)."]}}